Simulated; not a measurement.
{"formula": "Sr2LaTaO6", "space_group": "C2/m", "property": "band gap", "method": {"name": "HSE06, without phonons or spin–orbit coupling, but for the values that name the coupling", "program": "dft"}, "notes": ["The change that spin–orbit coupling makes to the gap is from HSE06 made self-consistent with it.", "Coordinates of k are in the reciprocal axes of the conventional cell."], "structure": {"cell": {"a": 10.2, "b": 5.972, "c": 6.017, "beta": 124.05}, "sites": [["Sr", "4i", 0.2455, 0, 0.7243], ["La", "2a", 0, 0, 0], ["Ta", "2d", 0, 0.5, 0.5], ["O", "4i", 0.278, 0, 0.1702], ["O", "8j", 0.0625, 0.2662, 0.3388]], "relaxed_in": "r²SCAN", "starting_structure": "a calculated one from the Alexandria database"}, "values": {"band_gap_eV": 5.14, "gap_type": "indirect", "valence_top_at": "zone-boundary point k = (0, 0, 0.5)", "conduction_bottom_at": "Γ", "least_direct_gap_eV": 5.44, "least_direct_gap_at": "Γ", "band_gap_with_spin_orbit_eV": 5.11, "least_direct_gap_with_spin_orbit_eV": 5.36}, "ground_state": {"method": "r²SCAN", "program": "dft", "energy_above_hull_meV_per_atom": 22, "band_gap_eV": 4.15, "band_gap_with_spin_orbit_eV": 4.12, "magnetic_order": "none"}, "notes_on_the_results": {"notes": ["The remaining notes are on the crystal's structure and ground state.", "Another structure of this formula, one built by analogy with a form of Sr₂NdTaO₆, in space group P2_1/c, lies 16 meV per atom below the crystal."], "on_the_method": {"known_error": "In our tests on 35 oxides of early transition metals to which it gave over 4 eV, HSE06's gap was always wider than the measured one, mostly an edge of absorption, by 1.0 eV on average."}}, "run_times": {"this_property": ["HSE06 single point with band energies, 2 runs (10 atoms): 8 s (3×3×3 k-mesh, bands at 1 k-point) and 10 s (36 k-points, bands at 6 k-points) on 16 vCPUs (AMD EPYC).", "HSE06+SOC single point with band energies (10 atoms, 3×3×3 k-mesh, bands at 1 k-point): 29 s on 16 vCPUs (AMD EPYC).", "Together these used 13 vCPU-minutes."]}}